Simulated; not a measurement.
{"formula": "Ba2CaUO6", "space_group": "C2/m", "property": "point defect", "of": {"defect": "F on O's site", "site": ["O", "4i", 0.2652, 0, 0.1902]}, "method": {"name": "HSE06 supercell at one k-point, with the atoms held where r²SCAN left them after a search in PBEsol, and corrected for its size", "program": "VASP 6.6.1, with our DFT code for the band gap and the permittivities, and pydefect 0.10.1 for the correction"}, "notes": ["Only the nearest neighbours are listed, so longer bonds may be left out.", "The remaining notes are on the crystal's structure and ground state.", "Where empty 5f levels set the gap, that in r²SCAN can be far narrower than a hybrid functional's, and we haven't tested it against measurement.", "With spin–orbit coupling a gap in r²SCAN is usually too narrow, so it needn't be nearer the real one than the gap without."], "caution": "Some of these results are doubtful; see the notes after them.", "values": {"host_band_gap_eV": 4.11, "stable_charges": [1, 0], "transition_levels": [{"charges": "+1/0", "above_valence_band_eV": 2.58, "below_conduction_band_eV": 1.54}]}, "structure": {"cell": {"a": 10.617, "b": 6.117, "c": 6.193, "beta": 125.52}, "sites": [["Ba", "4i", 0.2502, 0, 0.7431], ["Ca", "2a", 0, 0, 0], ["U", "2d", 0, 0.5, 0.5], ["O", "4i", 0.2652, 0, 0.1902], ["O", "8j", 0.0413, 0.2621, 0.3063]], "relaxed_in": "r²SCAN", "starting_structure": "a calculated one from the Alexandria database"}, "ground_state": {"method": "r²SCAN", "program": "our DFT code", "energy_above_hull_meV_per_atom": 0, "magnetic_order": "none"}, "notes_on_the_results": {"notes": ["Charges from +1 to −1 were calculated, in a supercell of 60 atoms whose images lie 10.6 Å apart. There, at one mean-value k-point, away from Γ, VASP relaxed 13 defect structures with PBEsol, and then, with r²SCAN, the best at each charge that the defect held. A relaxation stops, often at its first step in the second functional, once it is predicted to gain under 4 meV more in the first or 8 meV in the second, and that gain is counted. One that runs out of steps may have up to 50 meV left. The size correction (after Kumagai and Oba) uses a static permittivity of 14.0 to 19.5 by axis. Of two sites it is on the one that is lowest at a charge of +1, by 0.04 eV in PBEsol. Its other charges were started only there, and on another site its levels may differ.", "VASP then ran HSE06 on two of the defect's structures and on the perfect cell, with the atoms held. Those are the states that were stable in r²SCAN or might become so, and the hybrid hasn't tested any other charge. The valence-band top is the perfect cell's highest level, moved by r²SCAN's step from its k-point to the true top, and the gap of 4.1 eV is HSE06's by our DFT code. These values leave out spin–orbit coupling, which narrows the ground state's gap by 0.29 eV.", "As the Fermi level rises through the gap, the defect's charge goes from +1 to 0. (+1/0) lies 2.58 eV above the valence-band top and 1.54 eV below the conduction-band bottom. No negative state was found to be stable in the gap.", "Counting from the valence-band top, the study from r²SCAN's energies, in the same gap, has (+1/0) at 2.72 eV.", "At a charge of +1, it has 1 Ca at 2.29 Å, 1 U at 2.31 Å and 1 Ba at 2.72 Å, where O had 1 U at 2.08 Å, 1 Ca at 2.34 Å and 1 Ba at 2.68 Å. At a charge of 0, with one unpaired electron and 89% of the atoms' spin on one U, it has 1 Ca at 2.27 Å, 1 U at 2.35 Å and 1 Ba at 2.67 Å, where O had 1 U at 2.08 Å, 1 Ca at 2.34 Å and 1 Ba at 2.68 Å.", "Much of the conduction-band bottom lies on U, whose 5f levels r²SCAN misplaces, so the defect's levels are less sure than usual.", "HSE06 often makes so wide a gap too narrow, by a few tenths of an eV or, in the widest, by over 2 eV, so levels may lie further from one edge or both than is given, and one just inside the true gap may be missed.", "Another form of this crystal is 1 meV per atom lower, so this one may be unstable to a distortion that this supercell can't hold."], "on_the_method": {"known_error": "Twenty donors' levels were 0.13 eV from measured ones on average, but the eight deeper than 0.1 eV were 0.3 off and the worst 1.2."}}, "run_times": {"this_property": ["Our DFT code, r²SCAN single point (10 atoms, 60 k-points): 7 s on 4 vCPUs (Intel Xeon).", "Our DFT code, HSE06 single point with band energies (10 atoms, 60 k-points, bands at 7 k-points): 62 s on 16 vCPUs (Intel Xeon).", "Our DFT code, r²SCAN single point with band energies (10 atoms, 5×5×5 k-mesh, bands at 4 k-points): 13 s on 4 vCPUs (Intel Xeon).", "Our DFT code, r²SCAN DFPT Γ-point phonons, permittivity and Born charges with their ground state (10 atoms, 108 k-points, 288-point k-mesh for the field's response in a reduced basis, 768-point k-mesh for the sum of the electric susceptibility): 11 min on 16 vCPUs (Intel Xeon).", "pydefect, finite-size charge corrections, 14 runs: 2 to 3 s each on 4 vCPUs, summing to 35 s.", "Its runs, timed or not, include those on the perfect crystal, and the semilocal search for the defect's structures."]}}